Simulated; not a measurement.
{"formula": "Pd7Se4", "space_group": "P2_12_12", "property": "vacancy", "of": {"defect": "Pd vacancy", "site": ["Pd", "2a", 0, 0, 0.177], "charge": 0}, "method": {"name": "r²SCAN supercell, relaxed in a fixed cell", "program": "dft", "known_error": "In 25 pure metals the vacancy's energy was 0.3 eV from the measured one on average and up to 1.1 eV off; no alloy or metallic compound was checked, and of magnetic compounds only two oxides, whose O vacancies were 0.3 and 0.9 eV too high."}, "notes": ["It is in a supercell of 88 atoms that repeats every 12.5 Å.", "In the compound the chemical potential of Pd is at most its element's, and wherever it is lower, the vacancy costs less by as much.", "An element's sites are numbered in the order in which the structure lists them."], "values": {"formation_energy_with_its_atom_put_in_its_element_eV": 0.4, "the_same_with_no_atom_moved_eV": 0.53, "element_as": "fcc Pd (space group Fm-3m, ferromagnetic in r²SCAN, unlike the real metal; the moments lower that metal by about 10 meV per Pd atom)", "change_of_net_moment_muB": 0.0}, "structure": {"cell": {"a": 7.038, "b": 10.36, "c": 5.3}, "sites": [["Pd", "2a", 0, 0, 0.177], ["Pd", "4c", 0.0865, 0.2263, 0.4935], ["Pd", "4c", 0.1259, 0.6328, 0.8378], ["Pd", "4c", 0.1888, 0.4172, 0.1482], ["Se", "2a", 0, 0, 0.6717], ["Se", "2b", 0, 0.5, 0.4999], ["Se", "4c", 0.1746, 0.7803, 0.1843]], "relaxed_in": "r²SCAN", "starting_structure": "a calculated one from the Materials Project"}, "ground_state": {"method": "r²SCAN", "program": "dft", "energy_above_hull_meV_per_atom": 0, "magnetic_order": "none"}, "notes_on_the_results": {"notes": ["Of the sites that DFT relaxed, the cheapest is Pd1.", "Relaxing moves the nearest atoms: 4 Se by 0.04 Å outwards on average; 6 Pd by between 0.09 Å inwards and 0.03 Å outwards.", "A learned potential (PET-OMat) gave DFT its first guesses, and found no other low minimum by pushing the atoms around this vacancy. Also relaxed: Pd3, 0.30 eV higher (its largest move is Se's 0.26 Å); Pd4, 0.33 eV higher (its largest move is Se's 0.25 Å); Pd2, 0.35 eV higher (its largest move is Se's 0.22 Å). That comparison is only on the relaxation's coarser k-points."]}, "run_times": {"this_property": ["The learned potential PET-OMat, relaxations of a supercell with a vacancy (87 atoms, 4 defect positions): 1.7 min on 16 vCPUs (AMD EPYC).", "r²SCAN relaxation in a fixed cell, 5 runs (16 k-points, 4 steps): from 2.9 min to 4.0 min (both of those: 87 atoms) on 16 vCPUs (AMD EPYC), summing to 17 min.", "r²SCAN single point, 14 runs: from 83 s (22 atoms, 420 k-points) to 6.3 min (87 atoms, 105 k-points) on 16 vCPUs (AMD EPYC), summing to 60 min.", "r²SCAN single point (22 atoms, 64 k-points): 71 s on 4 vCPUs (AMD EPYC).", "Together these used 21 vCPU-hours.", "Its runs, timed or not, include those on the perfect crystal, but not any shared ones behind its element's energy."]}}